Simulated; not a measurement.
{"formula": "Ba5(PO4)3Br", "space_group": "P6_3/m", "property": "electric field gradients and quadrupole couplings", "method": {"name": "r²SCAN", "program": "dft", "known_error": "In our tests on 74 crystals, 83 quadrupole couplings of various elements lay typically 10% from the measured ones, and within 25% four times in five, though small ones can be far off."}, "notes": ["The gradients are for atoms at rest. Vzz is the tensor's principal value of largest size. A coupling is the size of eQVzz/h, for the isotope's tabulated quadrupole moment Q (Stone, IAEA, INDC(NDS)-0833, 2021). A site's number counts its element's sites in the structure's order.", "The remaining notes are on the crystal's structure and ground state.", "The gap in r²SCAN is typically 20 to 30% too narrow, by our tests."], "caution": "Some of these results are doubtful; see the notes after them.", "structure": {"cell": {"a": 10.384, "c": 7.681}, "sites": [["Ba", "4f", "1/3", "2/3", 0.0017], ["Ba", "6h", 0.0147, 0.2678, 0.25], ["P", "6h", 0.4096, 0.3703, 0.25], ["O", "6h", 0.131, 0.653, 0.25], ["O", "6h", 0.5397, 0.1221, 0.25], ["O", "12i", 0.0892, 0.3598, 0.5862], ["Br", "2b", 0, 0, 0]], "relaxed_in": "r²SCAN", "starting_structure": "a measured one from the Crystallography Open Database"}, "values": {"sites": {"Ba1": {"Vzz_1e21_V_per_m2": -2.81, "asymmetry": 0.0, "isotope": "137Ba", "quadrupole_coupling_size_MHz": 16.0, "highest_NQR_line_MHz": 8.01}, "Ba2": {"Vzz_1e21_V_per_m2": -8.23, "asymmetry": 0.86, "isotope": "137Ba", "quadrupole_coupling_size_MHz": 47.0, "highest_NQR_line_MHz": 26.2}, "P": {"Vzz_1e21_V_per_m2": 0.78, "asymmetry": 0.28}, "O1": {"Vzz_1e21_V_per_m2": 8.17, "asymmetry": 0.23, "isotope": "17O", "quadrupole_coupling_size_MHz": 5.06, "highest_NQR_line_MHz": 1.5}, "O2": {"Vzz_1e21_V_per_m2": 7.71, "asymmetry": 0.07, "isotope": "17O", "quadrupole_coupling_size_MHz": 4.77, "highest_NQR_line_MHz": 1.43}, "O3": {"Vzz_1e21_V_per_m2": 7.77, "asymmetry": 0.08, "isotope": "17O", "quadrupole_coupling_size_MHz": 4.81, "highest_NQR_line_MHz": 1.44}, "Br": {"Vzz_1e21_V_per_m2": 4.54, "asymmetry": 0.0, "Vzz_axis": "along c", "isotope": "79Br", "quadrupole_coupling_size_MHz": 33.9, "highest_NQR_line_MHz": 16.9}}}, "ground_state": {"method": "r²SCAN", "program": "dft", "energy_above_hull_meV_per_atom": 0, "magnetic_order": "none"}, "notes_on_the_results": {"notes": ["By Löwdin's projections, Br's p orbital along the axis of Vzz holds 1.78 electrons, and the two across it 1.80 each on average. These counts move charge from anions to cations, so they compare only between sites with like neighbours, and to about 0.03 electron. In our tests an imbalance of under 0.2 electron followed the gradient poorly.", "Where the asymmetry is near 1, Vzz's sign and axis say little."]}, "run_times": {"this_property": ["r²SCAN single point with electric field gradients (42 atoms, 80 k-points): 14 s on 16 vCPUs (AMD EPYC).", "r²SCAN single point (42 atoms, 80 k-points): 20 s on 16 vCPUs (AMD EPYC).", "Together these used 9.1 vCPU-minutes."]}}